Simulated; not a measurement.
{"formula": "Rb2CdCl4", "space_group": "I4/mmm", "property": "band gap", "method": {"name": "HSE06, without phonons or spin–orbit coupling, but for the values that name the coupling", "program": "dft", "known_error": "In our tests on ten ionic halides to which it gave 4 to 6 eV, HSE06 was 1.1 to 2.6 eV narrower than the measured band gap."}, "notes": ["Coordinates of k are in the reciprocal axes of the conventional cell."], "caution": "The crystal's structure or ground state is in some doubt; see the notes after the results.", "structure": {"cell": {"a": 5.17, "c": 16.116}, "sites": [["Rb", "4e", 0, 0, 0.3605], ["Cd", "2a", 0, 0, 0], ["Cl", "4c", 0, 0.5, 0], ["Cl", "4e", 0, 0, 0.1613]], "relaxed_in": "r²SCAN+rVV10", "starting_structure": "a calculated one from the Materials Project"}, "values": {"band_gap_eV": 4.58, "gap_type": "indirect", "valence_top_at": "zone-boundary point k = (0.5, 0.5, 0)", "conduction_bottom_at": "Γ", "least_direct_gap_eV": 5.07, "least_direct_gap_at": "Γ", "band_gap_with_spin_orbit_eV": 4.58}, "ground_state": {"method": "r²SCAN+rVV10", "program": "dft", "energy_above_hull_meV_per_atom": 16, "band_gap_eV": 3.85, "magnetic_order": "none"}, "notes_on_the_results": {"notes": ["Spin–orbit coupling doesn't change the gap in r²SCAN on this structure, and so is taken not to change HSE06's.", "The remaining notes are on the crystal's structure and ground state.", "Learned potentials relaxed some other structures of this formula and put them higher, and DFT didn't calculate them, so one may still be lower."]}, "run_times": {"this_property": ["HSE06 single point with band energies (7 atoms, 32 k-points, bands at 3 k-points): 15 s on 16 vCPUs (AMD EPYC).", "r²SCAN single point, 2 runs (7 atoms): 6 s (75 k-points) and 11 s (200 k-points) on 4 vCPUs (AMD EPYC).", "r²SCAN single point with band energies, 2 runs (7 atoms, 75 k-points): 8 s (bands at 14 k-points) and 11 s (bands at 50 k-points) on 4 vCPUs (AMD EPYC).", "r²SCAN+SOC single point with band energies (7 atoms, 75 k-points, with a search for the band edges over many further k-points): 8 s on 16 vCPUs (AMD EPYC).", "Together these used 8.5 vCPU-minutes.", "Of these, the runs added for a study of the band edges with spin–orbit coupling (methods run: r²SCAN, r²SCAN+SOC) used 4.5 vCPU-minutes.", "A calculation may also rest on runs that weren't added for it."]}}